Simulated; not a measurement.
{"molecule": "HfCp2(OMe)2", "what": "The cross section and rate for the ionisation of bis(cyclopentadienyl)dimethoxohafnium by electrons, with its polarisability, in the gas", "formula": "C12H16HfO2", "ligands": {"Cp": "cyclopentadienyl", "OMe": "methoxo"}, "about": "Each species is calculated as one molecule in vacuum, in its lowest form found. Molecules are chosen to fill series, and some have never been made.", "series": ["The ions of HfCp2X2, in the gas", "The ions of HfCpₙ(OMe)2, in the gas", "The ions of HfCp₄₋ₙ(OMe)ₙ, in the gas", "The ions of HfCp2(OMe)ₙ, in the gas"], "method": {"structure": "The lowest form found of the neutral, a singlet, from starts that the learned potential OrbMol-v2 proposed. It was relaxed in ωB97X-D3(BJ), in PySCF.", "cross_section": "The binary-encounter-Bethe (BEB) model of Kim and Rudd (Phys. Rev. A 50, 3954), a formula with no fitted constant, on the binding and kinetic energies of Hartree–Fock orbitals from PySCF 2.15.1. Those are in def2-TZVP. The level with the largest share (97%) of the orbital that ωB97X-D3(BJ)'s ion lacks is moved to ωB97M-V's vertical ionisation energy, as is any that lies above that, and the others keep Hartree–Fock's energies, which are often too deep. The rates depend strongly on those levels, so they're rougher than the peak. It's the total over all the ions that a collision gives, but leaves out excitation followed by autoionisation. Orbitals of like energies are listed together. Atoms beyond Ne have that basis uncontracted, and SBKJC core potentials, after Huo and Kim (Chem. Phys. Lett. 319, 576). Ionisation from those cores is left out.", "on_G₀W₀'s_levels": "The same sum, on ωB97X-D3(BJ)'s orbitals in that basis, with their binding energies from PySCF's G₀W₀ (density-fitted, by analytic continuation), and with no level moved. Each estimates a band of the photoelectron spectrum, without spin–orbit coupling, though beyond about 20 eV a real band often breaks up into satellites. Levels that DFT puts deeper than 40 eV only keep DFT's energies, and are marked so. A level's make-up is Löwdin's, in the free atoms' orbitals.", "dipole_and_polarisability": "ωB97M-V without its VV10 term, in PySCF, with all electrons in x2c-TZVPPall and diffuse functions. The polarisability is the electronic part alone, from the dipole in small static fields."}, "checks_against_measurements": ["On 1 measured peak cross section of a transition metal's compound, BEB on Hartree–Fock's levels is off by 0.30 Å² (2.0%), but that is too few to judge. BEB on G₀W₀'s levels is off by 9.7%.", "The rates, and the cross sections away from the peak, aren't checked.", "On 23 measured first photoelectron bands of transition metals' compounds (mostly closed shells), G₀W₀ is off by a mean of 0.25 eV (2.6%) and at most 0.7 eV, which passes the limit of 5% that was set beforehand. Their deeper levels aren't checked.", "On 16 measured polarisabilities (of hydrides, halides, three metallocenes and OsO4), ωB97M-V is off by a mean of 0.31 Å³ (3.6%), which passes the limit of 6% that was set beforehand, as do its trends. It had no case like this one, so this counts as unchecked."], "vertical_ionisation_energy_eV": {"ωB97M-V": 8.2, "PBE0-D3(BJ)": 7.83, "r²SCAN-D4": 7.6, "B2GP-PLYP-D3(BJ)": 8.01}, "Hartree–Fock_orbitals_[binding_eV,kinetic_eV,electrons]": [[8.5, 33.6, 2, "moved to the ionisation energy"], [9.0, 33.5, 4], [9.8, 29.0, 2], [11.1, 50.5, 2], [11.7, 47.6, 6], [14.2, 27.9, 2], [14.5, 36.7, 8], [15.1, 35.1, 8], [15.3, 33.3, 2], [15.8, 45.8, 2], [15.9, 38.5, 2], [16.0, 34.0, 2], [16.3, 33.3, 2], [16.5, 37.8, 4], [19.4, 26.0, 4], [20.3, 35.6, 8], [24.0, 42.8, 4], [26.4, 41.2, 8], [32.1, 38.8, 4], [34.7, 70.0, 4], [44.8, 43.0, 6], [81.2, 33.1, 2], [305.9, 435.9, 24], [557.8, 794.4, 4]], "BEB_cross_section_Å²": {"10 eV": 0.726, "12 eV": 2.23, "15 eV": 5.05, "20 eV": 11.7, "30 eV": 22.1, "50 eV": 31.2, "70 eV": 33.4, "100 eV": 32.9, "200 eV": 26.5, "500 eV": 15.7, "1000 eV": 9.57}, "its_peak": {"eV": 78, "Å²": 33.5}, "BEB_rate_coefficient_for_Maxwellian_electrons_m³_per_s": {"kT = 2 eV": {"value": 1.1e-15, "with_the_methods'_highest_and_lowest_ionisation_energies": [1.1e-15, 1.3e-15]}, "kT = 3 eV": {"value": 7.8e-15, "with_the_methods'_highest_and_lowest_ionisation_energies": [7.8e-15, 8.5e-15]}, "kT = 5 eV": {"value": 4.5e-14, "with_the_methods'_highest_and_lowest_ionisation_energies": [4.5e-14, 4.8e-14]}, "kT = 10 eV": {"value": 2.3e-13, "with_the_methods'_highest_and_lowest_ionisation_energies": [2.3e-13, 2.3e-13]}}, "on_G₀W₀'s_levels": {"G₀W₀_levels_[binding_eV,kinetic_eV,electrons,make-up]": [[8.2, 39.1, 2, "76% C 2p"], [8.6, 43.0, 4, "61% C 2p, 29% O 2p"], [9.4, 33.3, 2, "77% C 2p"], [9.7, 45.7, 2, "49% O 2p, 33% C 2p"], [10.3, 45.7, 6, "46% O 2p, 25% C 2p"], [12.9, 31.0, 2, "85% C 2p"], [13.1, 37.2, 8, "78% C 2p"], [13.6, 35.7, 8, "69% C 2p, 24% H 1s"], [13.7, 39.6, 2, "57% C 2p, 23% O 2p"], [14.4, 43.7, 2, "39% O 2p, 38% C 2p"], [14.6, 34.1, 4, "50% C 2p, 22% O 2p"], [14.9, 31.9, 2, "48% C 2p, 23% H 1s"], [14.9, 37.2, 4, "48% C 2p, 29% O 2p"], [17.5, 26.6, 4, "56% C 2p, 30% H 1s"], [18.0, 36.3, 8, "49% C 2p, 25% C 2s"], [21.2, 44.7, 4, "36% C 2s, 32% H 1s"], [22.5, 41.9, 8, "54% C 2s, 29% C 2p"], [27.0, 39.5, 4, "62% C 2s, 24% C 2p"], [29.2, 70.0, 4, "62% O 2s"], [40.7, 42.9, 6, "95% Hf 5p", "DFT's"], [72.8, 33.6, 2, "96% Hf 5s", "DFT's"], [279.9, 435.4, 24, "99% C 1s", "DFT's"], [521.7, 793.8, 4, "100% O 1s", "DFT's"]], "BEB_cross_section_Å²": {"10 eV": 0.888, "12 eV": 2.92, "15 eV": 6.87, "20 eV": 15.1, "30 eV": 27.1, "50 eV": 36.8, "70 eV": 38.9, "100 eV": 37.9, "200 eV": 30.2, "500 eV": 17.7, "1000 eV": 10.8}, "its_peak": {"eV": 74, "Å²": 39.0}, "BEB_rate_coefficient_for_Maxwellian_electrons_m³_per_s": {"kT = 2 eV": 1.5e-15, "kT = 3 eV": 1e-14, "kT = 5 eV": 5.8e-14, "kT = 10 eV": 2.8e-13}, "agreement": "Its first level, at 8.21 eV, is within 1% of ωB97M-V's vertical ionisation energy. Its peak is 16% above that on Hartree–Fock's levels, and its rate at kT = 3 eV is 30% above theirs."}, "in_ωB97M-V": {"dipole_moment_D": 0.9, "mean_polarisability_Å³": 25.6}, "atoms_in_ωB97X-D3(BJ)_Å": "Hf 0.000 0.000 0.000; C 1.569 1.770 -0.916; C 0.448 1.755 -1.773; C 0.424 0.502 -2.444; C 1.542 -0.246 -2.011; C 2.241 0.520 -1.050; H 1.868 2.591 -0.265; H -0.289 2.552 -1.878; H -0.329 0.168 -3.158; H 1.777 -1.267 -2.307; H 3.147 0.217 -0.527; C 0.339 1.456 2.040; C -0.874 0.765 2.266; C -0.582 -0.612 2.386; C 0.826 -0.774 2.269; C 1.396 0.501 2.059; H 0.446 2.533 1.904; H -1.869 1.206 2.265; H -1.311 -1.408 2.532; H 1.368 -1.719 2.302; H 2.456 0.715 1.932; C -2.745 0.484 -1.471; O -1.888 0.440 -0.372; H -2.755 -0.477 -2.020; H -3.780 0.695 -1.144; H -2.455 1.277 -2.188; C -0.642 -3.078 0.170; O -0.056 -1.937 -0.377; H -0.220 -3.320 1.165; H -0.469 -3.952 -0.485; H -1.736 -2.958 0.290", "run_times": ["ωB97X-D3(BJ) relaxations of a neutral species, with its vibrations, and its single points in four functionals and with spin–orbit coupling, and its ions at that structure, its Hartree–Fock orbitals and its dipole in small fields, in PySCF (31 atoms): 2,012 s on 32 vCPUs (Intel Xeon).", "ωB97X-D3(BJ) single points of a neutral and its cation, with the neutral's Hartree–Fock orbitals and G0W0 levels, in PySCF (31 atoms): 532 s on 32 vCPUs (Intel Xeon)."]}